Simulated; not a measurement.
{"formula": "Zn2GeO4", "space_group": "P4_122", "property": "Seebeck coefficient against doping and temperature", "of": {"carriers": "holes"}, "method": {"name": "Boltzmann equation at a constant relaxation time, on r²SCAN's bands with spin–orbit coupling", "program": "The DFT code and BoltzTraP2 26.3.1", "known_error": "In our only tests with gaps over 1 eV in r²SCAN, on three oxides and TiCoSb, whose gaps reach 2.2 eV, it fell short of all 14 measured coefficients, typically by a third. Our checks add no k-points between the lines that a note describes, so a value can occasionally be off by several times what they show, above all where many bands cross near an edge, as in a supercell."}, "notes": ["Each mass is that of one parabolic band with as many holes and the same conductivity or Seebeck coefficient.", "While one sign of carrier conducts, the coefficient depends on how the relaxation time changes with energy, and not on its length. The second set of values has scattering in proportion to the density of states, which in doped crystals missed measurements by more, nearly always falling short, and sometimes had the wrong sign.", "Doping only moves the Fermi level in the static crystal's bands, which is crude at 10²¹ per cm³. Phonon drag and polarons are left out, and whether the crystal can be so doped or so heated isn't calculated.", "The remaining notes are on the crystal's structure and ground state.", "The gap of an oxide of Zn, Cd, In or tetravalent Sn in r²SCAN is often half the real one."], "caution": "Some of these results are doubtful; see the notes after them.", "values": {"net_doping_per_cm3": [1e+18, 1e+19, 1e+20, 1e+21], "seebeck_coefficient_microvolt_per_K": {"300 K": [734, 536, 338, 147], "600 K": [803, 605, 407, 211], "900 K": [841, 642, 444, 247]}, "seebeck_coefficient_with_scattering_by_density_of_states_microvolt_per_K": {"300 K": [703, 505, 308, 119], "600 K": [764, 566, 368, 170], "900 K": [803, 604, 406, 208]}, "seebeck_coefficient_by_axis_microvolt_per_K": {"a": {"300 K": [734, 536, 338, 147], "600 K": [801, 602, 404, 208], "900 K": [836, 638, 440, 242]}, "c": {"300 K": [729, 530, 336, 184], "600 K": [934, 735, 538, 349], "900 K": [956, 758, 559, 358]}}, "conductivity_over_relaxation_time_1e18_per_ohm_m_s": {"300 K": [0.013, 0.13, 1.3, 13], "600 K": [0.011, 0.11, 1.1, 10], "900 K": [0.0086, 0.086, 0.85, 8.1]}, "conductivity_over_relaxation_time_by_axis_1e18_per_ohm_m_s": {"a": {"300 K": [0.019, 0.19, 1.9, 19], "600 K": [0.016, 0.16, 1.6, 15], "900 K": [0.012, 0.12, 1.2, 12]}, "c": {"300 K": [0.00044, 0.0044, 0.043, 0.39], "600 K": [0.00067, 0.0067, 0.067, 0.74], "900 K": [0.00096, 0.0096, 0.096, 1.0]}}, "fermi_level_below_the_valence_band_top_eV": {"300 K": [-0.16, -0.1, -0.04, 0.04], "600 K": [-0.37, -0.25, -0.13, 0.0], "900 K": [-0.61, -0.43, -0.25, -0.06]}, "conductivity_mass_in_electron_masses": {"300 K": [2.2, 2.2, 2.2, 2.2], "600 K": [2.6, 2.6, 2.6, 2.7], "900 K": [3.3, 3.3, 3.3, 3.5]}, "seebeck_mass_in_electron_masses": {"300 K": [6.4, 6.4, 6.4, 5.9], "600 K": [5.5, 5.5, 5.5, 5.3], "900 K": [4.9, 4.9, 4.9, 4.8]}, "highest_power_factor_over_relaxation_time_1e10_W_per_m_K2_s": {"300 K": 28, "600 K": 46, "900 K": 50}, "doping_at_that_power_factor_per_cm3": {"300 K": 9e+20, "600 K": 1e+21, "900 K": 1e+21}, "seebeck_coefficient_at_that_power_factor_microvolt_per_K": {"300 K": 159, "600 K": 211, "900 K": 247}, "gap_of_these_bands_eV": 2.43}, "structure": {"cell": {"a": 5.935, "c": 8.256}, "sites": [["Zn", "4a", 0, 0.2427, 0], ["Zn", "4c", 0.2513, 0.2513, 0.375], ["Ge", "4b", 0.5, 0.2476, 0], ["O", "8d", 0.0326, 0.271, 0.7466], ["O", "8d", 0.2707, 0.4816, 0.9805]], "relaxed_in": "r²SCAN", "starting_structure": "a calculated one from the Open Quantum Materials Database"}, "ground_state": {"method": "r²SCAN", "program": "dft", "energy_above_hull_meV_per_atom": 0, "magnetic_order": "none"}, "notes_on_the_results": {"notes": ["The bands have a gap of 2.43 eV, against a gap of 2.43 eV without spin–orbit coupling.", "Within 0.3 eV of their top, the valence bands have maxima at Z (one valley, shared by 4 bands), at M (one valley, 0.17 eV lower), at a point near k = (0.37, 0.37, 0.5) (one valley, in one spin–orbit branch, 0.20 eV lower), at M (one valley, in one spin–orbit branch, 0.21 eV lower) and further off at other points. Here k is in the reciprocal axes of the conventional cell. Valleys with a barrier of under 15 meV between them count as one. Where the coupling parts the spins, a valley that is named for a point may lie beside it. Where two bands cross, the interpolation can make the crossing look like a valley.", "The sums count the calculated bands' states within 1.2 eV of the band edges, with BoltzTraP2's limit on the Fermi function's argument (fd._FD_XMAX) set to 60. For the second set, our script finds the mean squared velocity at each energy in bins of 0.005 meV, on up to eight randomly shifted k-meshes.", "BoltzTraP2 interpolated the bands from 206 k-points that symmetry leaves distinct, and misses further points near the edges by about 1 meV. The crystal's lattice planes lie up to 8.3 Å apart, so each k-point near a band edge was put on a line of 12 across the zone, at right angles to those planes. As a check, the sums were repeated with lines of half as many, and with a Fourier series that is smoother from one line to the next, each time with other random shifts. That changes the given tables of Seebeck coefficients and conductivities by 4% or less, with a coefficient's size taken as at least 86 μV/K and at most 500.", "The values without an axis are for grains of all orientations side by side. It can conduct under 5% as well along c as it does at best, so the coefficient there is of little use.", "The highest power factor is sought among the dopings of 10¹⁷ to 10²¹ per cm³ that give the coefficient the carriers' own sign, and leave the Fermi level within 0.5 eV of the gap. At 600 and 900 K it is still rising at one of those limits."]}, "run_times": {"this_property": ["r²SCAN+SOC single point with band energies, 3 runs (28 atoms, 36 k-points): from 17 s (bands at 24 k-points) to 84 s (bands at 68 k-points) on 16 vCPUs, summing to 2.3 min.", "r²SCAN+SOC single point with band energies (28 atoms, 36 k-points, bands at 129 k-points): 15 min on 16 vCPUs (Intel Xeon).", "BoltzTraP2, band interpolation and Boltzmann transport, 3 runs (28 atoms, 26 bands): from 23 s (206 irreducible k-points) to 25 s (138 irreducible k-points) on 4 vCPUs (AMD EPYC), summing to 71 s.", "BoltzTraP2, band interpolation and search for valleys (28 atoms, 26 bands, 83 irreducible k-points): 2 s on 4 vCPUs (AMD EPYC).", "Together these used 4.8 vCPU-hours."]}}